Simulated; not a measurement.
{"formula": "Cs2NpBr2Cl4", "space_group": "I4/mmm", "property": "effective masses", "method": {"name": "r²SCAN+rVV10 without spin–orbit coupling or phonons, as the bare bands' conductivity masses, averaged over each edge's carriers at 300 K", "program": "The DFT code and BoltzTraP2 26.3.1"}, "notes": ["A carrier's mass is the harmonic mean over directions.", "The distance to the next band is the least at one k-point, among the states within 0.1 eV of the edge.", "A density-of-states mass is that of one band with both spins which would hold as many carriers.", "The moments are held in their order, which a real crystal may have lost at 300 K. Another order, even of nearly the same energy, can halve or double a heavy mass.", "In reality an actinide's 5f bands are much changed by spin–orbit coupling and by correlation, which are left out, so the figures for any edge that is made of them are only a rough guide.", "Coordinates of k are in the reciprocal axes of the conventional cell.", "The remaining notes are on the crystal's structure and ground state.", "A partly filled 5f shell has several states in r²SCAN, and a calculation can end in one that is up to 0.1 eV per atom above the lowest, with another gap and another ranking of the magnetic orders.", "The ground state's moments on neptunium are the spins alone, without the orbital moments that spin–orbit coupling brings. The real moments on neptunium, and their order, may be quite different, or they may vanish.", "r²SCAN puts the filled 5f levels of neptunium too high and the empty ones too low, so the real gap may be much wider than r²SCAN's, as it was by 1.5 to 2 eV in our tests of three dioxides.", "With spin–orbit coupling a gap in r²SCAN+rVV10 is usually too narrow, so it needn't be nearer the real one than the gap without.", "r²SCAN+rVV10 can choose the wrong magnetic order, or give one to a crystal that really has none."], "caution": "Some of these results are doubtful; see the notes after them.", "values": {"electron_mass_mₑ": 6.8, "electron_masses_by_direction_mₑ": {"in the ab plane": 9.4, "along c": 4.4}, "electron_density_of_states_mass_mₑ": 7.4, "effective_density_of_conduction_states_at_300_K_per_cm3": 5.1e+20, "conduction_bottom_at": "zone-boundary point k = (0.5, 0, 0.5)", "distance_to_the_next_conduction_band_of_its_spin_eV": 0.0, "distance_to_the_conduction_bottom_of_the_other_spin_eV": 0.54, "hole_mass_mₑ": 9.0, "hole_masses_by_direction_mₑ": {"in the ab plane": 10, "along c": 7.0}, "hole_density_of_states_mass_mₑ": 8.1, "effective_density_of_valence_states_at_300_K_per_cm3": 5.8e+20, "valence_top_at": "zone-boundary point k = (0.5, 0, 0.5)", "distance_to_the_next_valence_band_of_its_spin_eV": 0.0, "distance_to_the_valence_top_of_the_other_spin_eV": 0.84}, "structure": {"cell": {"a": 7.565, "c": 10.606}, "sites": [["Cs", "4d", 0, 0.5, 0.25], ["Np", "2a", 0, 0, 0], ["Br", "4e", 0, 0, 0.2603], ["Cl", "8h", 0.243, 0.243, 0]], "relaxed_in": "r²SCAN+rVV10", "starting_structure": "a calculated one from the Alexandria database"}, "ground_state": {"method": "r²SCAN+rVV10", "program": "dft", "energy_above_hull_meV_per_atom": 6, "magnetic_order": "ferromagnetic", "kind_of_order_is_decided_in_this_method": false}, "notes_on_the_results": {"notes": ["The gap of these bands, 1.72 eV, is well under HSE06's, 3.44, so their edges may be other states than the real ones, or have other shapes.", "The remaining notes are on the crystal's structure and ground state.", "The magnetic order is undecided, since the lowest states are too close to rank with confidence."], "on_the_method": {"known_error": "We have no test on magnets or on bands as narrow as its electrons' and holes', whose masses depend strongly on the functional, and whose real carriers often hop as small polarons."}}, "run_times": {"this_property": ["r²SCAN+rVV10 single point with band energies, 5 runs (9 atoms, 5×5×5 k-mesh, spin-polarised): from 17 s (bands at 27 k-points) to 63 s (bands at 320 k-points) on 16 vCPUs, summing to 2.6 min.", "BoltzTraP2, band interpolation and Boltzmann transport (9 atoms, 7 bands, 204 irreducible k-points): 5 s on 4 vCPUs (AMD EPYC).", "Together these used 42 vCPU-minutes."]}}